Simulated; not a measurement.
{"formula": "MnFeAl2", "space_group": "I4/mmm", "property": "surface energy and work function", "of": {"face": "(0 0 1)", "terminations": ["MnFe, with 2 Al at 1.84 Å beneath it as cut", "2 Al, with MnFe at 1.84 Å beneath it as cut"]}, "method": {"name": "r²SCAN on a slab", "program": "dft", "known_error": "In our r²SCAN tests on four faces of Fe and Ni, work functions were 0.25 to 1.0 eV too low, and Fe's mean surface energy matched measurement; other magnets' are untested."}, "notes": ["The slab was started in the crystal's magnetic order, and no other was tried at the face.", "The surface stress is rough: in our test on one face of a metal, it went from 0.8 to 1.9 N/m with the mesh and the thickness.", "The moments are sizes, for each element's outermost atoms, however deep those lie. Each is within a sphere whose radius is about 0.4 of its atom's shortest bond, so a change in that bond at the face changes the value by that alone.", "The cut breaks 27.6 Fe–Al (2.65 Å) and 27.6 Mn–Al (2.65 Å) bonds per nm², for the two new faces together.", "The slab's two sides differ, so its energy and stress are their means, and any pair of numbers is in the order of the terminations.", "The slab is bare and stoichiometric. A learned potential (PET-OMat) chose its cut and starting positions, from which r²SCAN relaxed it, with its middle held. A reconstruction may have been missed, and no other thickness was tried.", "The remaining notes are on the crystal's structure and ground state.", "r²SCAN can give a metal moments that are too large, or that the real one lacks, and can choose the wrong order."], "structure": {"cell": {"a": 3.808, "c": 7.377}, "sites": [["Mn", "2a", 0, 0, 0], ["Fe", "2b", 0, 0, 0.5], ["Al", "4d", 0, 0.5, 0.25]], "relaxed_in": "r²SCAN", "starting_structure": "a calculated one from the Alexandria database", "slab": {"atoms": 16, "thickness_A": 14.8, "surface_cell": {"a": 3.81, "b": 3.81, "gamma": 90.0}}}, "values": {"mean_surface_energy_J_per_m2": 2.2, "work_function_eV": [4.13, 4.42], "mean_tensile_surface_stress_averaged_over_directions_N_per_m": 0.2, "outer_atoms_move_out_from_slab_middle_A": [{"Mn": 0.12, "Fe": -0.21}, {"Al": -0.05}], "moment_within_spheres_of_topmost_atoms_μB": [{"Mn": 4.07, "Fe": 2.64}, {"Mn": 3.16, "Fe": 2.55}], "their_moment_within_spheres_in_the_crystal_μB": [{"Mn": 3.24, "Fe": 2.45}, {"Mn": 3.24, "Fe": 2.45}]}, "ground_state": {"method": "r²SCAN", "program": "dft", "energy_above_hull_meV_per_atom": 0, "magnetic_order": "antiferromagnetic"}, "notes_on_the_results": {"notes": ["Another cut of this face gives 2.34 J/m²."]}, "run_times": {"this_property": ["The learned potential PET-OMat, first guess at the structure, which DFT may not use (8 atoms): 13 s on 4 vCPUs (AMD EPYC).", "The learned potential PET-OMat, screening and relaxations of candidate slabs, 3 runs (at most 96 atoms): from 35 s (1 face) to 1.9 min (13 faces) on 16 vCPUs, summing to 3.1 min.", "r²SCAN relaxation in a fixed cell, 5 runs (spin-polarised, cell with vacuum): from 28 s (16 atoms, 100 k-points, 5 steps) to 2.4 min (32 atoms, 49 k-points, 8 steps) on 16 vCPUs, summing to 6.5 min.", "r²SCAN single point, 9 runs (spin-polarised): from 9 s (8 atoms, 2,025 k-points) to 1.9 min (32 atoms, 105 k-points, cell with vacuum) on 16 vCPUs, summing to 7.3 min.", "Together these used 4.5 vCPU-hours.", "These runs were for 5 cuts of its faces together."]}}